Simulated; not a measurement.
{"formula": "Sc7Au2Se2", "space_group": "Imm2", "property": "electric field gradients and quadrupole couplings", "method": {"name": "r²SCAN", "program": "dft", "known_error": "These runs use the DFT code's usual PAW data, as the ground state did."}, "notes": ["The gradients are for atoms at rest. Vzz is the tensor's principal value of largest size. A coupling is the size of eQVzz/h, for the isotope's tabulated quadrupole moment Q (Stone, IAEA, INDC(NDS)-0833, 2021). A site's number counts its element's sites in the structure's order.", "Spin–orbit coupling is left out, which can move the gradients at and beside Au. In our tests it moved some heavy elements' by next to nothing, and Bi's in Bi₂Se₃ by over half.", "The gradients are those of the magnetic state, whose order, uneven filling of the orbitals or slight distortion can give a site a gradient or an asymmetry that the structure's symmetry forbids. Where it makes a site's atoms differ, the largest is given. An NQR line leaves out the hyperfine field of that order, which would split it."], "caution": "Some of these results are doubtful; see the notes after them.", "values": {"sites": {"Sc1": {"Vzz_1e21_V_per_m2": 3.58, "asymmetry": 0.55, "isotope": "45Sc", "quadrupole_coupling_size_MHz": 19.0, "highest_NQR_line_MHz": 3.95}, "Sc2": {"Vzz_1e21_V_per_m2": -2.47, "asymmetry": 0.32, "isotope": "45Sc", "quadrupole_coupling_size_MHz": 13.1, "highest_NQR_line_MHz": 2.78}, "Sc3": {"Vzz_1e21_V_per_m2": 3.31, "asymmetry": 0.22, "isotope": "45Sc", "quadrupole_coupling_size_MHz": 17.6, "highest_NQR_line_MHz": 3.75}, "Sc4": {"Vzz_1e21_V_per_m2": -0.56, "asymmetry": 0.55, "isotope": "45Sc", "quadrupole_coupling_size_MHz": 2.97, "highest_NQR_line_MHz": 0.616}, "Au": {"Vzz_1e21_V_per_m2": 21.7, "asymmetry": 0.52, "Vzz_axis": "along a", "isotope": "197Au", "quadrupole_coupling_size_MHz": 287, "highest_NQR_line_MHz": 150}, "Se1": {"Vzz_1e21_V_per_m2": 4.22, "asymmetry": 0.88}, "Se2": {"Vzz_1e21_V_per_m2": -1.41, "asymmetry": 0.63}}}, "structure": {"cell": {"a": 3.766, "b": 13.989, "c": 8.887}, "sites": [["Sc", "2a", 0, 0, 0], ["Sc", "4d", 0, 0.1178, 0.4057], ["Sc", "4d", 0, 0.3187, 0.6231], ["Sc", "4d", 0, 0.3661, 0.2508], ["Au", "4d", 0, 0.2363, 0.9226], ["Se", "2a", 0, 0, 0.6568], ["Se", "2b", 0, 0.5, 0.7516]], "relaxed_in": "r²SCAN", "starting_structure": "a calculated one, made by putting other elements into a structure from the Materials Project or the Crystallography Open Database and relaxing it with the learned potential PET-OMat"}, "ground_state": {"method": "r²SCAN", "program": "dft", "energy_above_hull_meV_per_atom": 32, "magnetic_order": "ferromagnetic", "kind_of_order_is_decided_in_this_method": false}, "notes_on_the_results": {"notes": ["By Löwdin's projections in the DFT code, Au's d orbitals hold 9.49 electrons, and dxy + dx²−y² − (dxz + dyz)/2 − dz² is +0.01, with z along the axis of Vzz. These counts move charge from anions to cations, so they compare only between sites with like neighbours, and to about 0.03 electron. A positive imbalance makes Vzz more positive, but uneven p orbitals, which aren't counted, often outweigh it.", "The gradient at Au is less sure than the known error says. Those of linear gold(I) were 11 to 38% too small, and those of square-planar gold(III) up to 1.9 mm/s off, most of all where the measured one is near zero.", "At Sc1, Sc2, Sc3, Sc4, Se1 and Se2, a coarser mesh of k-points may change the gradient by up to a quarter, or by 0.04 × 10²¹ V/m² where it is small.", "Where the asymmetry is near 1, Vzz's sign and axis say little.", "The remaining notes are on the crystal's structure and ground state.", "The magnetic order is undecided, since the lowest states are too close to rank with confidence. DFT often gives a metal weak moments that the real one lacks, so this one's may not be real."]}, "run_times": {"this_property": ["r²SCAN single point with electric field gradients (11 atoms, 864 k-points, spin-polarised): 1.7 min on 16 vCPUs (Intel Xeon).", "r²SCAN single point with electric field gradients on a coarser k-mesh as a check (11 atoms, 432 k-points, spin-polarised): 7.7 min on 4 vCPUs (Intel Xeon).", "r²SCAN single point (11 atoms, 540 k-points, spin-polarised): 73 s on 16 vCPUs (AMD EPYC).", "Together these used 78 vCPU-minutes."]}}